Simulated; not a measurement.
{"material": "amorphous SiO₂/largely crystalline HfO₂ with an oxide layer of 75% Ce and 25% V", "family": "dipole layers between amorphous silica and largely crystalline hafnia", "design": {"dopant": "V", "codopant": "Ce", "share": 75}, "added_cations_1e14_per_cm2": {"Ce": 5.44, "V": 1.81}, "method": "Learned potentials made this structure. NEP89 quenched the two films, and PET-MAD relaxed them, and then, with every mass set to 25 u, melted the middle of the stack at 5000 K, held it at 3200 K for 4.5 ps, cooled it to 1400 K in 9 ps and then to 100 K, and relaxed it. r²SCAN at 500 eV (PAW, Γ point, dipole correction) then relaxed it for up to 12 steps, towards 0.12 eV/Å. Atoms tagged 0 stayed where the potentials put them, and those tagged 2 moved as one body. The undoped stacks' and crystalline oxides' values were calculated beforehand in the DFT code, with the same PAW files. A threshold shift is the vacuum step of a blank, which is the same stack with a layer of HfO₂, less this stack's.", "check_against_measurements": "This method missed its check: for six elements, differences between mean shifts were 0.32 V off, where 0.25 was allowed and predicting no change gives 0.44. That supports a large change's direction, and not its size. The other quantities are unchecked. No measured shift was compared for Ce. No measured shift was compared for V.", "limits": "There is no silicon channel, gate metal or fixed charge, and the layer was put at the interface by hand. The potentials have no explicit long-range electrostatics. PET-MAD's energies favour large dipoles more than r²SCAN's do, so it probably exaggerates differences between layers. The slab's free faces can set its gap. The melt's height is fixed by an assumed volume for each oxide, which the added thickness mostly repeats.", "note": "This is one small glass. Its step scatters from glass to glass by 0.6 to 1.2 V, depending on the layer, so only the mean of many is a prediction. A state's shares are as the DFT code divides it among the atoms, and another division would give other shares.", "zero_of_the_shifts": "The blank only adds HfO₂ to HfO₂, which should shift nothing, yet its vacuum step lies 0.26 ± 0.05 V from that of the stack with no layer, for an unknown cause. So the zero of these shifts is unsure by about that much, and those from the blank were mostly more negative than the measured ones.", "threshold_shift_of_all_cells_V": {"mean": -0.461, "standard_error": 0.061, "cells": 122, "mean_from_the_stack_with_no_layer": -0.198}, "r2SCAN": {"vacuum_step_hafnia_less_silica_eV": -1.699, "slab_gap_eV": 1.751, "highest_filled_state_shares": {"O": 0.89, "Si": 0.02, "Hf": 0.01, "Ce": 0.08, "V": 0.0}, "lowest_empty_state_shares": {"O": 0.04, "Si": 0.0, "Hf": 0.0, "Ce": 0.95, "V": 0.01}, "threshold_shift_V": 0.14, "largest_force_left_eV_per_angstrom": 0.095, "dopants": {"Ce": {"effective_coordination_number": 4.47, "oxygen_bond_angstrom": 2.201, "share_of_its_oxygens_on_Si": 0.41, "share_of_its_oxygens_on_Hf": 0.48}, "V": {"effective_coordination_number": 3.9, "oxygen_bond_angstrom": 1.708, "share_of_its_oxygens_on_Si": 0.12, "share_of_its_oxygens_on_Hf": 0.38}}, "Si_O_Si_bridges": 41, "oxygens_on_one_Si": 14, "O_O_bonds": 0}, "structure_from_the_learned_potentials": {"cell_angstrom": [10.5, 10.5, 30.0], "elements": "O O Si O O O O Si Si O O Si O O O Si O O Si Si Si O O Si O O O Si O O Si Si O O O O O Si Si O O O Si Si O O Si O O Si O O O O O O O O O Si O Si Si O O O O Si Si O O Si O Hf O Hf O Hf Hf O O Hf Hf O O O O Hf O O O O O O O Hf O Hf O Hf O Hf O O Hf O O Hf O O O Hf O Hf O O O O O Hf O O O Hf O O O O Hf Hf O Hf Hf Hf O O O Hf O O O O O Hf O O Ce O O Ce O Ce O Ce O O O O Ce O V O O O O O V Ce O", "tags": "0111010001010011100100100000110011000100101011101110101000011010111101111122111211212222112221121111121221112222222211111211121212211212222112221111111111111111111111111", "positions_angstrom": [[2.293, 9.936, 7.357], [7.48, 0.767, 10.474], [7.196, 2.979, 13.997], [2.668, 5.362, 11.013], [10.026, 10.475, 7.562], [3.248, 9.088, 12.216], [7.614, 9.796, 6.253], [3.198, 8.731, 6.762], [0.568, 2.601, 8.83], [4.207, 0.986, 12.697], [9.346, 1.275, 5.465], [4.513, 10.091, 11.958], [1.461, 1.271, 8.838], [9.196, 4.045, 5.597], [8.393, 9.56, 16.14], [6.517, 6.1, 9.964], [5.832, 2.809, 13.121], [6.15, 9.936, 8.409], [1.002, 10.329, 8.256], [8.329, 4.614, 11.808], [3.392, 6.002, 7.639], [3.493, 7.612, 7.915], [7.757, 4.414, 13.339], [0.441, 7.893, 5.962], [5.853, 1.203, 6.447], [0.282, 7.858, 7.604], [1.754, 5.787, 7.705], [6.083, 5.442, 6.904], [7.123, 7.43, 10.667], [4.885, 0.058, 10.454], [0.398, 6.431, 8.414], [9.341, 2.633, 6.386], [7.4, 4.82, 10.455], [4.33, 3.28, 10.978], [2.081, 8.043, 5.69], [0.166, 2.857, 7.288], [4.703, 9.292, 6.281], [3.969, 4.714, 10.282], [6.062, 10.117, 6.792], [10.09, 9.16, 5.381], [9.734, 0.617, 11.552], [6.029, 2.026, 8.908], [1.046, 4.562, 16.208], [9.2, 10.286, 6.157], [0.752, 9.592, 9.7], [1.226, 3.811, 9.608], [0.608, 10.22, 11.188], [9.614, 5.577, 7.818], [6.792, 6.852, 13.325], [4.354, 2.595, 12.506], [9.645, 2.149, 9.463], [6.267, 6.156, 8.347], [2.353, 4.179, 17.12], [4.55, 5.86, 6.438], [8.375, 1.875, 13.926], [10.116, 6.56, 5.45], [7.469, 5.895, 6.131], [5.995, 3.833, 6.908], [8.076, 2.392, 7.366], [6.135, 0.554, 9.59], [4.947, 5.924, 14.794], [9.087, 5.544, 6.242], [8.8, 1.67, 10.718], [3.85, 4.76, 8.608], [0.388, 4.392, 12.028], [8.923, 6.135, 11.99], [5.067, 5.856, 10.67], [1.12, 4.986, 10.75], [6.465, 2.39, 7.39], [8.681, 3.027, 11.577], [0.439, 6.289, 10.004], [7.842, 7.366, 12.172], [6.425, 4.084, 21.003], [8.143, 2.636, 20.702], [4.624, 0.596, 22.61], [8.116, 1.858, 24.188], [10.103, 7.727, 17.233], [2.679, 5.107, 19.021], [1.752, 9.533, 13.622], [6.362, 3.009, 24.617], [5.568, 8.484, 15.906], [5.876, 0.07, 19.213], [9.862, 4.444, 23.086], [9.839, 3.973, 21.019], [4.623, 5.846, 22.604], [9.869, 0.567, 24.563], [1.112, 0.601, 22.605], [4.618, 7.105, 24.186], [8.5, 6.343, 19.48], [6.248, 0.433, 17.315], [9.871, 8.259, 24.615], [8.119, 8.574, 22.802], [4.62, 8.573, 22.797], [6.272, 9.312, 21.034], [3.095, 6.634, 20.438], [4.616, 1.858, 24.188], [6.483, 1.565, 20.467], [6.639, 5.272, 19.028], [2.961, 8.375, 14.781], [6.888, 5.591, 15.226], [4.631, 8.996, 18.97], [1.113, 1.858, 24.187], [2.873, 3.672, 20.943], [1.113, 3.325, 22.796], [1.115, 7.109, 24.182], [7.81, 9.398, 19.048], [1.062, 3.524, 19.127], [9.879, 4.878, 19.033], [6.372, 0.568, 24.56], [4.616, 3.32, 22.794], [2.865, 5.816, 24.548], [9.868, 9.696, 23.089], [8.111, 5.851, 22.605], [2.864, 4.439, 23.083], [8.113, 3.324, 22.798], [1.107, 5.849, 22.602], [4.69, 4.394, 19.105], [0.856, 3.355, 15.154], [6.167, 6.858, 20.203], [1.341, 7.911, 20.464], [0.878, 6.135, 19.499], [2.866, 8.256, 24.614], [1.806, 1.03, 19.658], [4.748, 2.922, 20.493], [6.68, 5.819, 17.19], [6.366, 5.816, 24.562], [8.765, 6.514, 15.191], [6.366, 8.258, 24.619], [4.535, 7.968, 20.696], [6.371, 9.691, 23.091], [8.124, 0.6, 22.607], [0.918, 2.364, 20.742], [7.936, 8.04, 20.482], [6.364, 4.443, 23.088], [8.075, 3.731, 19.01], [9.863, 3.01, 24.615], [2.866, 0.567, 24.556], [8.117, 7.106, 24.19], [2.865, 3.008, 24.614], [8.413, 8.778, 12.638], [3.032, 3.16, 13.236], [1.118, 8.576, 22.792], [9.862, 5.817, 24.558], [2.869, 9.692, 23.089], [0.515, 8.972, 12.206], [3.276, 6.6, 17.783], [4.67, 7.518, 13.586], [0.637, 0.609, 14.258], [3.061, 0.041, 16.72], [9.966, 9.842, 18.302], [6.671, 0.077, 14.596], [0.986, 2.543, 13.226], [4.363, 1.516, 19.123], [2.279, 1.652, 17.734], [9.663, 1.43, 20.288], [1.7, 0.727, 11.854], [10.196, 4.732, 17.11], [5.656, 9.172, 12.624], [8.954, 10.254, 14.003], [0.185, 8.546, 14.725], [6.67, 9.827, 16.052], [1.415, 8.853, 18.763], [0.268, 0.851, 17.318], [9.899, 8.678, 20.792], [6.856, 3.602, 15.442], [1.134, 6.042, 15.493], [10.248, 7.166, 15.676], [3.388, 8.453, 17.033], [2.869, 9.15, 21.09]]}, "structure_after_r2SCAN": {"cell_angstrom": [10.5, 10.5, 30.0], "elements": "O O Si O O O O Si Si O O Si O O O Si O O Si Si Si O O Si O O O Si O O Si Si O O O O O Si Si O O O Si Si O O Si O O Si O O O O O O O O O Si O Si Si O O O O Si Si O O Si O Hf O Hf O Hf Hf O O Hf Hf O O O O Hf O O O O O O O Hf O Hf O Hf O Hf O O Hf O O Hf O O O Hf O Hf O O O O O Hf O O O Hf O O O O Hf Hf O Hf Hf Hf O O O Hf O O O O O Hf O O Ce O O Ce O Ce O Ce O O O O Ce O V O O O O O V Ce O", "tags": "0111010001010011100100100000110011000100101011101110101000011010111101111122111211212222112221121111121221112222222211111211121212211212222112221111111111111111111111111", "positions_angstrom": [[2.293, 9.936, 7.357], [7.466, 0.769, 10.478], [7.143, 2.964, 13.952], [2.66, 5.372, 10.999], [10.026, 10.475, 7.562], [3.207, 9.095, 12.212], [7.614, 9.796, 6.253], [3.198, 8.731, 6.762], [0.568, 2.601, 8.83], [4.137, 0.978, 12.716], [9.346, 1.275, 5.465], [4.481, 10.093, 11.966], [1.461, 1.271, 8.838], [9.196, 4.045, 5.597], [8.276, 9.5, 16.126], [6.515, 6.084, 9.962], [5.812, 2.786, 13.039], [6.15, 9.936, 8.409], [1.002, 10.329, 8.256], [8.331, 4.613, 11.802], [3.392, 6.002, 7.639], [3.493, 7.612, 7.915], [7.726, 4.396, 13.32], [0.441, 7.893, 5.962], [5.853, 1.203, 6.447], [0.282, 7.858, 7.604], [1.754, 5.787, 7.705], [6.083, 5.442, 6.904], [7.093, 7.42, 10.678], [4.87, 0.08, 10.469], [0.398, 6.431, 8.414], [9.341, 2.633, 6.386], [7.424, 4.814, 10.434], [4.269, 3.249, 10.951], [2.081, 8.043, 5.69], [0.166, 2.857, 7.288], [4.703, 9.292, 6.281], [3.954, 4.698, 10.275], [6.062, 10.117, 6.792], [10.09, 9.16, 5.381], [9.697, 0.592, 11.56], [6.029, 2.026, 8.908], [0.9, 4.521, 16.19], [9.2, 10.286, 6.157], [0.732, 9.587, 9.694], [1.213, 3.808, 9.624], [0.569, 10.2, 11.185], [9.614, 5.577, 7.818], [6.733, 6.823, 13.321], [4.305, 2.583, 12.486], [9.653, 2.122, 9.467], [6.267, 6.156, 8.347], [2.196, 4.122, 17.106], [4.55, 5.86, 6.438], [8.335, 1.872, 13.887], [10.116, 6.56, 5.45], [7.469, 5.895, 6.131], [5.995, 3.833, 6.908], [8.076, 2.392, 7.366], [6.121, 0.556, 9.592], [4.881, 5.924, 14.814], [9.087, 5.544, 6.242], [8.79, 1.662, 10.718], [3.85, 4.76, 8.608], [0.362, 4.427, 12.026], [8.897, 6.14, 12.011], [5.073, 5.81, 10.675], [1.11, 5.0, 10.749], [6.465, 2.39, 7.39], [8.701, 3.027, 11.567], [0.433, 6.3, 10.002], [7.797, 7.351, 12.189], [6.268, 3.98, 20.99], [7.98, 2.551, 20.68], [4.458, 0.465, 22.597], [7.95, 1.727, 24.176], [9.968, 7.681, 17.242], [2.53, 5.035, 19.016], [1.706, 9.521, 13.626], [6.196, 2.878, 24.604], [5.451, 8.519, 15.872], [5.728, -0.024, 19.209], [9.697, 4.312, 23.073], [9.675, 3.866, 21.004], [4.458, 5.715, 22.591], [9.704, 0.436, 24.55], [0.947, 0.47, 22.592], [4.452, 6.974, 24.173], [8.346, 6.238, 19.483], [6.175, 0.411, 17.341], [9.706, 8.127, 24.602], [7.954, 8.443, 22.789], [4.455, 8.442, 22.784], [6.103, 9.213, 21.016], [2.937, 6.534, 20.449], [4.451, 1.727, 24.176], [6.324, 1.464, 20.465], [6.486, 5.18, 18.999], [2.871, 8.32, 14.758], [6.797, 5.55, 15.217], [4.471, 8.92, 18.943], [0.948, 1.727, 24.174], [2.709, 3.554, 20.925], [0.947, 3.194, 22.783], [0.95, 6.978, 24.169], [7.675, 9.291, 19.035], [0.908, 3.43, 19.102], [9.722, 4.782, 19.015], [6.207, 0.436, 24.547], [4.45, 3.189, 22.781], [2.7, 5.685, 24.535], [9.703, 9.564, 23.076], [7.946, 5.72, 22.592], [2.699, 4.308, 23.07], [7.948, 3.193, 22.785], [0.942, 5.718, 22.589], [4.532, 4.281, 19.083], [0.734, 3.344, 15.102], [5.998, 6.77, 20.165], [1.174, 7.805, 20.465], [0.717, 6.037, 19.492], [2.701, 8.125, 24.601], [1.632, 0.937, 19.617], [4.592, 2.825, 20.474], [6.578, 5.774, 17.18], [6.201, 5.685, 24.549], [8.663, 6.522, 15.175], [6.201, 8.126, 24.606], [4.371, 7.883, 20.671], [6.206, 9.56, 23.078], [7.958, 0.469, 22.594], [0.761, 2.267, 20.708], [7.778, 7.939, 20.458], [6.199, 4.312, 23.075], [7.917, 3.641, 18.987], [9.698, 2.879, 24.602], [2.701, 0.436, 24.543], [7.952, 6.975, 24.177], [2.7, 2.876, 24.601], [8.373, 8.758, 12.669], [3.007, 3.18, 13.23], [0.953, 8.444, 22.779], [9.697, 5.686, 24.545], [2.704, 9.56, 23.076], [0.48, 8.954, 12.207], [3.134, 6.528, 17.806], [4.603, 7.487, 13.541], [0.594, 0.609, 14.235], [2.901, -0.021, 16.69], [9.84, 9.791, 18.3], [6.601, 0.138, 14.609], [0.951, 2.537, 13.172], [4.2, 1.411, 19.12], [2.156, 1.607, 17.699], [9.492, 1.341, 20.252], [1.656, 0.725, 11.825], [10.048, 4.65, 17.092], [5.621, 9.176, 12.627], [8.9, 10.268, 14.018], [0.11, 8.575, 14.756], [6.57, 9.836, 16.039], [1.241, 8.756, 18.775], [0.132, 0.78, 17.275], [9.737, 8.565, 20.8], [6.767, 3.56, 15.399], [0.993, 6.021, 15.511], [10.134, 7.174, 15.669], [3.264, 8.372, 16.996], [2.707, 9.048, 21.074]]}, "run_times": ["melt and quench of 2 cells with the learned potential PET-MAD, 64 runs (169 atoms): 2,076 to 7,426 s each on 4 vCPUs (AMD EPYC, Intel Xeon).", "r²SCAN relaxation, 126 runs (169 atoms): 527 to 4,284 s each on 16 vCPUs (AMD EPYC, Intel Xeon).", "HSE06 single point, 4 runs (169 atoms): 1,064 to 1,341 s each on 16 vCPUs (AMD EPYC, Intel Xeon).", "r²SCAN relaxation, with no result as it passed its time limit: 21,604 s on 16 vCPUs (Intel Xeon)."]}